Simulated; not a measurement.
{"formula": "HoMg2", "space_group": "P6_3/mmc", "property": "Bader charges", "method": {"name": "r²SCAN, with Bader's analysis of the density", "program": "our DFT code", "known_error": "In our tests on ten compounds of lanthanides with 4f in the core, our DFT code's charge on the lanthanide was 0.03 to 0.08 e higher than VASP's, and no other element's differed by more."}, "notes": ["A Bader charge is not an oxidation state: in a salt it's usually smaller, and in an alloy it also counts how the atoms share the space.", "Our own script averages the atoms' charges, and gives any maximum of the density on a bond between two like atoms of a non-metal or metalloid to those atoms.", "Electrons between the atoms, as in an electride, count as an atom's unless the density has a maximum there.", "The remaining notes are on the crystal's structure and ground state.", "Ho is calculated as trivalent, with its 4f electrons held in the core, so their moment and levels are left out. Its PAW file is pslibrary's, regenerated with an added f projector that was set by agreement with VASP."], "caution": "Some of these results are doubtful; see the notes after them.", "structure": {"cell": {"a": 6.02, "c": 9.766}, "sites": [["Ho", "4f", "1/3", "2/3", 0.0644], ["Mg", "2a", 0, 0, 0], ["Mg", "6h", 0.8291, 0.6582, 0.25]], "relaxed_in": "r²SCAN", "starting_structure": "a calculated one from the Materials Project"}, "values": {"mean_charges_e": {"Ho": 0.88, "Mg": null}, "mean_basin_volumes_Å3": {"Ho": 26.0, "Mg": 20.2}, "electrons_outside_the_atoms_per_formula_unit": null}, "ground_state": {"method": "r²SCAN", "program": "our DFT code", "energy_above_hull_meV_per_atom": 0, "magnetic_order_without_4f_moments": "none"}, "notes_on_the_results": {"notes": ["The density has maxima away from the nuclei, whose 1.07 electrons per formula unit belong to no atom.", "Some are so faint that a small change of the density could remove them. Mg has +0.10 e with them and about −0.44 without, so its charge is not settled.", "The basins leave out 13% of the cell, where the density is under 0.001 electrons per bohr³ or belongs to no atom."]}, "run_times": {"this_property": ["Our DFT code, r²SCAN single point with Bader charges (12 atoms, 320 k-points): 80 s on 4 vCPUs (AMD EPYC)."]}}